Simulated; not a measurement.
{"formula": "C6H24F2N12O10P2", "space_group": "P1", "property": "Bader charges", "method": {"name": "r²SCAN+rVV10, with Bader's analysis of the density", "program": "our DFT code", "known_error": "In our tests on over 100 crystals, our DFT code's and VASP's mean charges of an element differed by 0.01 e in the median, and by about 0.3 e at most, in perchlorates, where our DFT code's match a calculation with all the electrons."}, "notes": ["Sites are numbered by element in the order of the structure's list, and are given only where an element's atoms differ by 0.05 e or more.", "A Bader charge is not an oxidation state: in a salt it's usually smaller, and in an alloy it also counts how the atoms share the space.", "Our own script averages the atoms' charges, and gives any maximum of the density on a bond between two like atoms of a non-metal or metalloid to those atoms.", "The remaining notes are on the crystal's structure and ground state.", "In a crystal of molecules, the gap in r²SCAN+rVV10 was typically 35 to 45% narrower than by G₀W₀ in our tests."], "values": {"mean_charges_e": {"C": 1.93, "H": 0.53, "P": 3.86, "O": -1.43, "N": -1.33, "F": -0.85}, "charges_of_unlike_sites_e": {"C1": 1.84, "C2": 2.03, "C3": 2.03, "C4": 2.03, "C5": 1.85, "C6": 1.83, "H1": 0.49, "H2": 0.53, "H3": 0.52, "H4": 0.52, "H5": 0.49, "H6": 0.5, "H7": 0.5, "H8": 0.52, "H9": 0.51, "H10": 0.49, "H11": 0.67, "H12": 0.52, "H13": 0.51, "H14": 0.49, "H15": 0.47, "H16": 0.52, "H17": 0.53, "H18": 0.53, "H19": 0.47, "H20": 0.63, "H21": 0.63, "H22": 0.51, "H23": 0.54, "H24": 0.51, "O1": -1.27, "O2": -1.27, "O3": -1.27, "O4": -1.48, "O5": -1.54, "O6": -1.54, "O7": -1.55, "O8": -1.55, "O9": -1.55, "O10": -1.27, "N1": -1.35, "N2": -1.35, "N3": -1.34, "N4": -1.33, "N5": -1.32, "N6": -1.32, "N7": -1.34, "N8": -1.3, "N9": -1.31, "N10": -1.31, "N11": -1.34, "N12": -1.33}, "mean_basin_volumes_Å3": {"C": 4.0, "H": 2.5, "P": 3.0, "O": 17.4, "N": 15.4, "F": 16.8}}, "structure": {"cell": {"a": 6.689, "b": 8.329, "c": 9.143, "alpha": 101.96, "beta": 90.96, "gamma": 98.62}, "sites": [["C", "1a", 0, 0, 0], ["C", "1a", 0.0437, 0.8965, 0.3339], ["C", "1a", 0.1634, 0.1414, 0.6828], ["C", "1a", 0.2437, 0.8083, 0.9841], ["C", "1a", 0.4111, 0.9518, 0.6623], ["C", "1a", 0.7911, 0.0814, 0.3437], ["H", "1a", 0.0042, 0.3284, 0.6963], ["H", "1a", 0.0748, 0.2044, 0.3556], ["H", "1a", 0.097, 0.2446, 0.0266], ["H", "1a", 0.1264, 0.8325, 0.652], ["H", "1a", 0.1357, 0.5609, 0.9793], ["H", "1a", 0.2063, 0.7115, 0.3211], ["H", "1a", 0.2672, 0.391, 0.6936], ["H", "1a", 0.2866, 0.1123, 0.0267], ["H", "1a", 0.3226, 0.7073, 0.646], ["H", "1a", 0.3978, 0.6194, 0.9649], ["H", "1a", 0.4358, 0.4556, 0.4916], ["H", "1a", 0.4816, 0.2031, 0.6946], ["H", "1a", 0.4866, -0.0115, 0.3258], ["H", "1a", 0.5449, 0.2003, 0.3527], ["H", "1a", 0.6451, 0.824, 0.6413], ["H", "1a", 0.7203, 0.0354, 0.6718], ["H", "1a", 0.6919, 0.9172, 0.976], ["H", "1a", 0.7258, 0.832, 0.3248], ["H", "1a", 0.7724, 0.131, 1.0022], ["H", "1a", 0.8382, 0.4284, 0.0927], ["H", "1a", 0.8305, 0.3774, 0.9159], ["H", "1a", 0.8765, 0.324, 0.3468], ["H", "1a", 0.924, 0.7497, 0.9592], ["H", "1a", 0.9411, 0.6443, 0.3084], ["P", "1a", 0.5249, 0.51, 0.2786], ["P", "1a", 0.6738, 0.529, 0.7408], ["O", "1a", 0.0151, 0.0305, 0.6713], ["O", "1a", 0.1899, 0.0091, 0.3459], ["O", "1a", 0.3937, 0.9176, 0.996], ["O", "1a", 0.3993, 0.4041, 0.3794], ["O", "1a", 0.485, 0.5389, 0.6486], ["O", "1a", 0.497, 0.688, 0.3129], ["O", "1a", 0.6906, 0.638, 0.8949], ["O", "1a", 0.7109, 0.3524, 0.7336], ["O", "1a", 0.7377, 0.4726, 0.2682], ["O", "1a", 0.915, 0.3854, 0.0067], ["N", "1a", 0.0467, 0.8447, 0.9859], ["N", "1a", 0.0622, 0.7371, 0.3206], ["N", "1a", 0.1413, 0.1321, 0.0222], ["N", "1a", 0.1474, 0.302, 0.7], ["N", "1a", 0.255, 0.6468, 0.9649], ["N", "1a", 0.2738, 0.818, 0.6489], ["N", "1a", 0.3612, 0.107, 0.6819], ["N", "1a", 0.6056, 0.9382, 0.6563], ["N", "1a", 0.5952, 0.0899, 0.3413], ["N", "1a", 0.8061, 0.0154, 0.9943], ["N", "1a", 0.8447, 0.9285, 0.3324], ["N", "1a", 0.9264, 0.2173, 0.3576], ["F", "1a", 0.4151, 0.4232, 0.1223], ["F", "1a", 0.8555, 0.6092, 0.653]], "relaxed_in": "r²SCAN+rVV10", "starting_structure": "a measured one from the Crystallography Open Database"}, "ground_state": {"method": "r²SCAN+rVV10", "program": "our DFT code", "energy_above_hull_meV_per_atom": 30, "magnetic_order": "none"}, "notes_on_the_results": {"notes": ["The remaining notes are on the crystal's structure and ground state.", "Its volume ends 7% smaller and its cell's c ends 6% shorter than in the measured structure from which it began. The calculation leaves out thermal and zero-point expansion."]}, "run_times": {"this_property": ["Our DFT code, r²SCAN+rVV10 single point with Bader charges (56 atoms, 80 k-points): 49 s on 16 vCPUs (AMD EPYC)."]}}